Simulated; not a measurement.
{"formula": "C12H14Cl4N2Pt", "space_group": "P-1", "property": "effective masses", "method": {"name": "r²SCAN+rVV10 without spin–orbit coupling or phonons, as the bare bands' conductivity masses, averaged over each edge's carriers at 300 K", "program": "The DFT code and BoltzTraP2 26.3.1"}, "notes": ["A carrier's mass is the harmonic mean over directions.", "The distance to the next band is the least at one k-point, among the states within 0.1 eV of the edge.", "A density-of-states mass gives the effective density of states at 300 K, and can lie under the conductivity mass where a band isn't parabolic.", "Spin–orbit coupling on its heavy atoms can change the masses markedly.", "Values are capped at 50 mₑ. A heavier mass is only rough, and the interpolation's noise can make it far too light.", "Coordinates of k are in the reciprocal axes of the conventional cell.", "The remaining notes are on the crystal's structure and ground state.", "In a crystal of molecules, the gap in r²SCAN+rVV10 was typically 35 to 45% narrower than by G₀W₀ in our tests.", "With spin–orbit coupling a gap in r²SCAN+rVV10 is usually too narrow, so it needn't be nearer the real one than the gap without."], "values": {"electron_mass_mₑ": 3.8, "electron_masses_by_direction_mₑ": {"at 11° from a": 2.1, "at 19° from b": 4.5, "at 18° from the normal to the ab plane": 10}, "electron_density_of_states_mass_mₑ": 3.5, "effective_density_of_conduction_states_at_300_K_per_cm3": 1.7e+20, "conduction_bottom_at": "Γ", "distance_to_the_next_conduction_band_eV": 0.18, "hole_mass_mₑ": 37, "hole_masses_by_direction_mₑ": {"at 16° from a": 16, "along b": "over 50", "normal to the ab plane": "over 50"}, "hole_density_of_states_mass_mₑ": 21, "effective_density_of_valence_states_at_300_K_per_cm3": 2.4e+21, "valence_top_at": "zone-boundary point k = (0, 0.5, −0.5)", "distance_to_the_next_valence_band_eV": 0.03}, "structure": {"cell": {"a": 6.965, "b": 7.363, "c": 8.014, "alpha": 96.44, "beta": 112.04, "gamma": 106.03}, "sites": [["N", "2i", 0.2624, 0.7641, 0.749], ["H", "2i", 0.0791, 0.5707, 0.1507], ["H", "2i", 0.1917, 0.9016, 0.5338], ["H", "2i", 0.2132, 0.2582, 0.58], ["H", "2i", 0.3237, 0.6152, 0.9547], ["H", "2i", 0.4288, 0.8384, 0.7941], ["H", "2i", 0.4437, 0.4735, 0.2919], ["H", "2i", 0.4528, 0.6777, 0.4336], ["Pt", "1a", 0, 0, 0], ["C", "2i", 0.026, 0.4614, 0.219], ["C", "2i", 0.1034, 0.2908, 0.46], ["C", "2i", 0.1205, 0.8008, 0.601], ["C", "2i", 0.1811, 0.4222, 0.3675], ["C", "2i", 0.1953, 0.6358, 0.8392], ["C", "2i", 0.4203, 0.5206, 0.4159], ["Cl", "2i", 0.2524, 0.2099, 0.9254], ["Cl", "2i", 0.2895, 0.9715, 0.2477]], "relaxed_in": "r²SCAN+rVV10", "starting_structure": "a measured one from the Crystallography Open Database"}, "ground_state": {"method": "r²SCAN+rVV10", "program": "dft", "energy_above_hull_meV_per_atom": 154, "magnetic_order": "none"}, "notes_on_the_results": {"notes": ["Holes, whose edge lies at the zone-boundary point k = (0, 0.5, −0.5): 16.1 mₑ at 16° from a, 64 along b and 350 normal to the ab plane, with a harmonic mean of 37.2. Their density-of-states mass, with all bands and valleys, is 20.8 mₑ. At the edge's own wavevector, the next band lies 0.11 eV lower. Among the states within 0.1 eV of the edge, that vertical distance falls to about 0.03 eV."], "on_the_method": {"known_error": "We have no test on crystals of molecules or on bands as narrow as its electrons' and holes', whose masses depend strongly on the functional, and whose real carriers often hop as small polarons."}}, "run_times": {"this_property": ["r²SCAN+rVV10 single point with band energies, 4 runs (33 atoms, 36 k-points): from 12 s (bands at 88 k-points) to 21 s (bands at 311 k-points) on 16 vCPUs (AMD EPYC), summing to 63 s.", "BoltzTraP2, band interpolation and Boltzmann transport (33 atoms, 7 bands, 359 irreducible k-points): 3 s on 4 vCPUs (AMD EPYC).", "Together these used 17 vCPU-minutes."]}}